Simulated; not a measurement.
{"formula": "Ca5BC4Cl3", "space_group": "Cmcm", "property": "band gap", "method": {"name": "HSE06, without phonons or spin–orbit coupling, but for the values that name the coupling", "program": "dft", "known_error": "In our tests on 150 semiconductors to which it gave 1 to 4 eV, HSE06 missed the measured gap by 0.3 eV on average, and was up to about 1 eV too narrow in ionic ones."}, "notes": ["Coordinates of k are in the reciprocal axes of the conventional cell."], "structure": {"cell": {"a": 3.855, "b": 13.923, "c": 18.658}, "sites": [["Ca", "4c", 0, 0.1575, 0.25], ["Ca", "8f", 0, 0.0532, 0.6406], ["Ca", "8f", 0, 0.3602, 0.5639], ["B", "4c", 0, 0.5358, 0.25], ["C", "8f", 0, 0.0409, 0.0135], ["C", "8f", 0, 0.448, 0.6736], ["Cl", "4c", 0, 0.8085, 0.25], ["Cl", "8f", 0, 0.2886, 0.0855]], "relaxed_in": "r²SCAN", "starting_structure": "a calculated one from the Materials Project"}, "values": {"band_gap_eV": 1.43, "gap_type": "indirect", "valence_top_at": "Γ", "conduction_bottom_at": "zone-boundary point k = (0.5, 0.5, 0)", "least_direct_gap_eV": 1.81, "least_direct_gap_at": "zone-boundary point k = (0.5, 0.5, 0)", "band_gap_with_spin_orbit_eV": 1.43}, "ground_state": {"method": "r²SCAN", "program": "dft", "energy_above_hull_meV_per_atom": 22, "band_gap_eV": 0.93, "magnetic_order": "none"}, "notes_on_the_results": {"notes": ["Spin–orbit coupling doesn't change the gap in r²SCAN on this structure, and so is taken not to change HSE06's."]}, "run_times": {"this_property": ["HSE06 single point with band energies (26 atoms, 40 k-points, bands at 5 k-points): 62 s on 32 vCPUs (Intel Xeon).", "r²SCAN+SOC single point with band energies (26 atoms, 40 k-points, with a search for the band edges over many further k-points): 66 s on 16 vCPUs (Intel Xeon).", "Together these used 51 vCPU-minutes.", "Of these, the runs added for a study of the band edges with spin–orbit coupling (methods run: r²SCAN+SOC) used 18 vCPU-minutes.", "A calculation may also rest on runs that weren't added for it."]}}